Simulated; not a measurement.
{"formula": "TiFe3", "space_group": "Cmcm", "property": "Bader charges", "method": {"name": "r²SCAN, with Bader's analysis of the density", "program": "our DFT code", "known_error": "In our tests on over 100 crystals, our DFT code's and VASP's mean charges of an element differed by 0.01 e in the median, and by about 0.3 e at most, in perchlorates, where our DFT code's match a calculation with all the electrons."}, "notes": ["Sites are numbered by element in the order of the structure's list, and are given only where an element's atoms differ by 0.05 e or more.", "A Bader charge is not an oxidation state: in a salt it's usually smaller, and in an alloy it also counts how the atoms share the space.", "Our own script averages the atoms' charges, and gives any maximum of the density on a bond between two like atoms of a non-metal or metalloid to those atoms.", "Electrons between the atoms, as in an electride, count as an atom's unless the density has a maximum there.", "The remaining notes are on the crystal's structure and ground state.", "r²SCAN puts the magnetic metals Cr, Fe and Co too low in energy beside many of their compounds, so one that has been made can seem unstable, most of all where that element is among its competing phases.", "r²SCAN can give a metal moments that are too large, or that the real one lacks, and can choose the wrong order."], "caution": "The crystal's structure or ground state is in some doubt; see the notes after the results.", "structure": {"cell": {"a": 5.72, "b": 8.315, "c": 4.204}, "sites": [["Ti", "4c", 0, 0.1316, 0.25], ["Fe", "4c", 0, 0.6261, 0.25], ["Fe", "8g", 0.2445, 0.3795, 0.25]], "relaxed_in": "r²SCAN", "starting_structure": "a calculated one from the Alexandria database"}, "values": {"mean_charges_e": {"Ti": 1.22, "Fe": -0.41}, "charges_of_unlike_sites_e": {"Fe1": -0.15, "Fe2": -0.54}, "mean_basin_volumes_Å3": {"Ti": 9.7, "Fe": 13.4}}, "ground_state": {"method": "r²SCAN", "program": "our DFT code", "energy_above_hull_meV_per_atom": 52, "magnetic_order": "ferrimagnetic"}, "notes_on_the_results": {"notes": ["The remaining notes are on the crystal's structure and ground state.", "Another structure of this formula, one from OQMD in space group Fm-3m, lies 5 meV per atom below the crystal."]}, "run_times": {"this_property": ["Our DFT code, r²SCAN single point with Bader charges (8 atoms, 864 k-points, spin-polarised): 30 s on 16 vCPUs (AMD EPYC)."]}}